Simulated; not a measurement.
{"formula": "Sr2Ag3AuSn4", "space_group": "P-4m2", "property": "Bader charges", "method": {"name": "r²SCAN, with Bader's analysis of the density", "program": "our DFT code", "known_error": "In our tests on over 100 crystals, our DFT code's and VASP's mean charges of an element differed by 0.01 e in the median, and by about 0.3 e at most, in perchlorates, where our DFT code's match a calculation with all the electrons."}, "notes": ["Sites are numbered by element in the order of the structure's list, and are given only where an element's atoms differ by 0.05 e or more.", "A Bader charge is not an oxidation state: in a salt it's usually smaller, and in an alloy it also counts how the atoms share the space.", "Our own script averages the atoms' charges, and gives any maximum of the density on a bond between two like atoms of a non-metal or metalloid to those atoms.", "Electrons between the atoms, as in an electride, count as an atom's unless the density has a maximum there.", "The values leave out spin–orbit coupling."], "structure": {"cell": {"a": 4.684, "c": 11.587}, "sites": [["Sr", "2g", 0, 0.5, 0.2391], ["Ag", "1a", 0, 0, 0], ["Ag", "2g", 0, 0.5, 0.6389], ["Au", "1b", 0.5, 0.5, 0], ["Sn", "1c", 0.5, 0.5, 0.5], ["Sn", "1d", 0, 0, 0.5], ["Sn", "2g", 0, 0.5, 0.872]], "relaxed_in": "r²SCAN", "starting_structure": "a calculated one from the Alexandria database"}, "values": {"mean_charges_e": {"Sr": 1.43, "Ag": -0.56, "Au": -0.94, "Sn": -0.06}, "charges_of_unlike_sites_e": {"Ag1": -0.39, "Ag2": -0.64}, "mean_basin_volumes_Å3": {"Sr": 20.9, "Ag": 24.8, "Au": 27.6, "Sn": 27.6}}, "ground_state": {"method": "r²SCAN", "program": "our DFT code", "energy_above_hull_meV_per_atom": 24, "magnetic_order": "none"}, "run_times": {"this_property": ["Our DFT code, r²SCAN single point with Bader charges (10 atoms, 384 k-points): 46 s on 4 vCPUs (AMD EPYC)."]}}